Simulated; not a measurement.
{"formula": "NH4MoO3(IO3)", "space_group": "Pna2_1", "property": "Bader charges", "method": {"name": "r²SCAN+U (U = 2.7 eV on Mo), with Bader's analysis of the density", "program": "our DFT code", "known_error": "In our tests on over 100 crystals, our DFT code's and VASP's mean charges of an element differed by 0.01 e in the median, and by about 0.3 e at most, in perchlorates, where our DFT code's match a calculation with all the electrons."}, "notes": ["Sites are numbered by element in the order of the structure's list, and are given only where an element's atoms differ by 0.05 e or more.", "A Bader charge is not an oxidation state: in a salt it's usually smaller, and in an alloy it also counts how the atoms share the space.", "Our own script averages the atoms' charges, and gives any maximum of the density on a bond between two like atoms of a non-metal or metalloid to those atoms.", "The values leave out spin–orbit coupling.", "The remaining notes are on the crystal's structure and ground state.", "In our tests on oxides, the gap in r²SCAN with a U missed measured ones by 0.5 eV on average, and was about as often too wide as too narrow."], "values": {"mean_charges_e": {"N": -1.17, "H": 0.51, "Mo": 2.85, "I": 2.72, "O": -1.07}, "charges_of_unlike_sites_e": {"O1": -1.13, "O2": -1.16, "O3": -0.94, "O4": -1.15, "O5": -0.9, "O6": -1.15}, "mean_basin_volumes_Å3": {"N": 16.5, "H": 2.7, "Mo": 9.0, "I": 15.5, "O": 15.6}}, "structure": {"cell": {"a": 7.848, "b": 10.216, "c": 7.354}, "sites": [["N", "4a", 0.0226, 0.1193, 0], ["H", "4a", -0.055, 0.1906, 0.0546], ["H", "4a", 0.0266, 0.1315, 0.8619], ["H", "4a", 0.0245, 0.9726, 0.5293], ["H", "4a", 0.1445, 0.1286, 1.0515], ["Mo", "4a", 0.0057, 0.4681, 0.2267], ["I", "4a", 0.2257, 0.7374, 0.0676], ["O", "4a", 0.061, 0.5189, 0.9701], ["O", "4a", 0.0699, 0.151, 0.5711], ["O", "4a", 0.1392, 0.65, 0.6591], ["O", "4a", 0.1346, 0.6552, 0.2672], ["O", "4a", 0.1907, 0.3822, 0.26], ["O", "4a", 0.2166, 0.3873, 0.6829]], "relaxed_in": "r²SCAN+U (U = 2.7 eV on Mo)", "starting_structure": "a measured one from the Crystallography Open Database"}, "ground_state": {"method": "r²SCAN+U", "program": "our DFT code", "energy_above_hull_meV_per_atom": 155, "magnetic_order": "none"}, "run_times": {"this_property": ["Our DFT code, r²SCAN+U single point with Bader charges (52 atoms, 72 k-points): 66 s on 16 vCPUs (Intel Xeon)."]}}